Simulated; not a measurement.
{"formula": "NbTeO5", "space_group": "P1", "property": "elastic stiffness", "method": {"name": "r²SCAN, from the stresses under strains of about 1% with the atoms relaxed, at 0 K", "program": "dft", "known_error": "In our tests of r²SCAN on semiconductors and insulators without moments, the bulk modulus was typically 6% from the measured one (167 crystals), and the shear modulus 4%, mostly too high (57)."}, "notes": ["The constants are the independent ones, in Voigt's notation, with x along a and y in the plane of a and b.", "The first three moduli are a polycrystal's, as Hill's means of Reuss's and Voigt's bounds, and they give the sound speeds and the Debye temperature. The hydrostatic bulk modulus is a single crystal's, in the limit of zero pressure. The minimum conductivity is Cahill's estimate of what vibrations alone would carry in the same solid fully disordered, at high temperature, and isn't the crystal's.", "An elastically stable crystal can still have unstable vibrations.", "The values leave out spin–orbit coupling.", "The remaining notes are on the crystal's structure and ground state.", "The gap in r²SCAN is typically 20 to 30% too narrow, by our tests."], "values": {"bulk_modulus_GPa": 111, "shear_modulus_GPa": 68.6, "young_modulus_GPa": 171, "poisson_ratio": 0.24, "elastically_stable": true, "elastic_constants_GPa": {"C11": 130, "C12": 74.7, "C13": 52.6, "C22": 233, "C23": 104, "C33": 268, "C44": 112, "C55": 68.4, "C66": 77.0, "C14": -14.2, "C15": -19.0, "C16": 16.5, "C24": 7.1, "C25": -32.1, "C26": 24.5, "C34": 45.2, "C35": 27.0, "C36": -7.6, "C45": 23.4, "C46": -32.4, "C56": -19.2}, "density_g_per_cm3": 5.7, "hydrostatic_bulk_modulus_GPa": 101, "bulk_modulus_bounds_GPa": [101, 122], "shear_modulus_bounds_GPa": [59.0, 78.1], "universal_anisotropy_index": 1.8, "bulk_over_shear_modulus": 1.62, "young_moduli_along_x_y_z_GPa": [98.4, 148, 180], "linear_compressibilities_along_x_y_z_per_TPa": [6.3, 2.01, 1.63], "longitudinal_sound_speed_km_per_s": 5.96, "transverse_sound_speed_km_per_s": 3.47, "mean_sound_speed_km_per_s": 3.85, "debye_temperature_K": 493, "minimum_lattice_thermal_conductivity_W_per_m_K": 1.3}, "structure": {"cell": {"a": 4.837, "b": 5.537, "c": 7.331, "alpha": 69.87, "beta": 73.61, "gamma": 76.8}, "sites": [["Nb", "1a", 0, 0, 0], ["Nb", "1a", 0.0194, 0.0075, 0.5024], ["Te", "1a", 0.5005, 0.5027, 0.2805], ["Te", "1a", 0.5428, 0.4805, 0.784], ["O", "1a", 0.0648, 0.9125, 0.2602], ["O", "1a", 0.2626, 0.2513, 0.8922], ["O", "1a", 0.2608, 0.7382, 0.8943], ["O", "1a", 0.3641, 0.0966, 0.4778], ["O", "1a", 0.408, 0.6025, 0.5414], ["O", "1a", 0.6756, 0.3312, 0.0331], ["O", "1a", 0.6836, 0.7993, 0.1109], ["O", "1a", 0.8244, 0.7069, 0.6806], ["O", "1a", 0.8278, 0.1801, 0.7341], ["O", "1a", 0.8626, 0.3413, 0.3475]], "relaxed_in": "r²SCAN", "starting_structure": "a calculated one from the Alexandria database"}, "ground_state": {"method": "r²SCAN", "program": "dft", "energy_above_hull_meV_per_atom": 51, "magnetic_order": "none"}, "run_times": {"this_property": ["r²SCAN relaxation in a fixed cell for the elastic constants, 13 runs (14 atoms, 120 k-points): from 20 s (4 steps) to 41 s (9 steps) on 16 vCPUs (AMD EPYC), summing to 6.8 min."]}}